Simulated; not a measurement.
{"formula": "Hf3Ni4Ge4", "space_group": "Immm", "property": "vacancy", "of": {"defect": "Hf vacancy", "site": ["Hf", "2a", 0, 0, 0], "charge": 0}, "method": {"name": "r²SCAN supercell, relaxed in a fixed cell", "program": "dft", "known_error": "In 25 pure metals the vacancy's energy was 0.3 eV from the measured one on average and up to 1.1 eV off; no alloy or metallic compound was checked, and of magnetic compounds only two oxides, whose O vacancies were 0.3 and 0.9 eV too high."}, "notes": ["It is in a supercell of 55 atoms that repeats every 9.3 Å.", "In the compound the chemical potential of Hf is at most its element's, and wherever it is lower, the vacancy costs less by as much.", "An element's sites are numbered in the order in which the structure lists them.", "The values leave out spin–orbit coupling."], "structure": {"cell": {"a": 3.89, "b": 6.471, "c": 12.825}, "sites": [["Hf", "2a", 0, 0, 0], ["Hf", "4j", 0.5, 0, 0.3718], ["Ni", "8l", 0, 0.3001, 0.3228], ["Ge", "4h", 0, 0.2001, 0.5], ["Ge", "4i", 0, 0, 0.2132]], "relaxed_in": "r²SCAN", "starting_structure": "a calculated one from the Materials Project"}, "values": {"formation_energy_with_its_atom_put_in_its_element_eV": 2.32, "the_same_with_no_atom_moved_eV": 2.64, "element_as": "hcp Hf (space group P6_3/mmc)", "change_of_net_moment_muB": 0.0}, "ground_state": {"method": "r²SCAN", "program": "dft", "energy_above_hull_meV_per_atom": 17, "magnetic_order": "none"}, "notes_on_the_results": {"notes": ["Of the sites that DFT relaxed, the cheapest is Hf1.", "Relaxing moves the nearest atoms: 6 Ge by 0.12 Å inwards; 8 Ni by 0.03 Å outwards.", "A learned potential (PET-OMat) gave DFT its first guess, and found no other low minimum by pushing the atoms around this vacancy. A further site was relaxed only with that potential, which puts Hf2 higher, though it can misrank them."]}, "run_times": {"this_property": ["The learned potential PET-OMat, relaxations of a supercell with a vacancy (54 atoms, 2 defect positions): 28 s on 16 vCPUs (AMD EPYC).", "r²SCAN relaxation in a fixed cell, 2 runs (18 k-points, 4 steps): 41 s (54 atoms) and 61 s (55 atoms) on 16 vCPUs (Intel Xeon).", "r²SCAN single point, 5 runs: from 34 s (54 atoms, 18 k-points) to 2.5 min (54 atoms, 192 k-points) on 16 vCPUs (Intel Xeon), summing to 6.5 min.", "r²SCAN single point (11 atoms, 90 k-points): 22 s on 4 vCPUs (Intel Xeon).", "Together these used 2.3 vCPU-hours.", "Its runs, timed or not, include those on the perfect crystal, but not any shared ones behind its element's energy."]}}